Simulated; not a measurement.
{"title": "Diffusion of Ni through Al, by vacancies", "series": ["Guests in Al, on the host's site", "Ni in elemental metals, on the host's site"], "method": "Plane-wave PAW DFT in our DFT code, in a neutral periodic cell of the ideal crystal, of fixed size, at 0 K, with no zero-point energy or spin–orbit coupling. The learned potential PET-MAD-S 1.6 proposed starting structures, and gives none of the values. r²SCAN relaxed them with quicker settings: a 2×2×2 k-mesh, a smearing of 0.2 eV, coarser grids, larger cores for a host's late metals, and plane waves that fade out around 390 eV. r²SCAN's energies are single points at those structures, on a 9×9×9 mesh (interpolated from a coarser one) with that cutoff at 510 eV and a search for lower electronic and magnetic states, and are extrapolated from a smearing of 0.1 eV to none. PBEsol, RPBE and optB86b-vdW gave single points on the coarse mesh, with spin only where r²SCAN has moments and with those structures stretched to each one's own lattice, and take r²SCAN's correction for the mesh.", "search": "The potential found 3 forms and tried 32 paths between them. r²SCAN then made 4 relaxations, screened the saddles that could matter by single points, and made 2 climbing-image elastic bands, from bent starts. No saddle's vibrations were calculated. The search allows one vacancy, within 5.1 Å of the guest, and at most one host atom on a wrong site, so it leaves out clusters of vacancies. This is diffusion through the perfect lattice, while in a real film grain boundaries are often much faster.", "definitions": "The migration barrier is the highest saddle of the lowest path found on which the guest can travel without end, over the defect's lowest form. The pair has to travel as a whole, so the vacancy must also get round the guest, or leave it and come back. A binding energy is positive where the two attract. The activation energies are the highest saddle over the lone guest on its site, with and without the cost of making the vacancy, and hold at low temperature while few guests are paired. But where a vacancy costs less than the binding energy, most guests on these sites are paired in equilibrium, so the one with equilibrium vacancies counts from the pair, and equals the migration barrier. Clusters aren't allowed for. A guest that prefers another sort of site has to pay that difference too. A removed host atom joins the host. A relaxation volume is by how much the defect would swell a free crystal, and directions are on the conventional cell's three axes.", "known_errors": "Against measurements, the main method's activation energies were 7% off on average (0.23 eV, and at worst 32% too low, for Pt in Pt) for self-diffusion in 9 metals, and 6% off on average (0.22 eV, and at worst 17% too high, for Al in Zr) for 14 solutes in Ni, W, Ti and Zr. Differences between guests in one host were off by 0.28 eV, which is 74% of their mean size, and 10 of the 11 over 0.3 eV had the right sign. That misses our mark for the differences. The barrier wasn't checked apart from the other terms. In tests, a final mesh 1.6 times as dense moved 9 barriers by 0.01 eV on average (0.4% of their size, and 0.03 eV at most), and 21 vacancies' formation energies by 0.03 eV on average (1.4% of their size, and 0.13 eV at most). Cells of twice the size moved 14 barriers by 0.09 eV on average (3.0% of their size, and 0.39 eV at most), and 12 vacancies' formation energies by 0.07 eV on average (2.3% of their size, and 0.29 eV at most). VASP in our DFT code's place moved 7 barriers by 0.01 eV on average (0.3% of their size, and 0.02 eV at most), and 4 vacancies' formation energies by 0.01 eV on average (0.3% of their size, and 0.02 eV at most). The search can miss a lower path or form. Of 53 routes that a test searched again, twice as hard and with other potentials, 4 ended with a saddle or a resting form over 0.1 eV lower, and 2 with one that much higher, by up to 23% of the barrier. Binding energies are less sure in proportion. The denser mesh moved 7 of them by 0.03 eV on average (9% of their size, and 0.06 eV at most), and the larger cells moved 10 by 0.04 eV (10%, and 0.14 eV at most).", "host": {"name": "Al", "structure": "face-centred cubic", "space_group": "Fm-3m (225)", "r²SCAN lattice constants, Å": [3.995, 3.995, 3.995], "r²SCAN bulk modulus, GPa": 91, "supercell": "108 sites, at least 11.98 Å from their images"}, "values": {"migration barrier, eV": {"r²SCAN": 1.0, "PBEsol": 0.88, "RPBE": 0.81, "optB86b-vdW": 0.8}, "vacancy's formation energy, eV": {"r²SCAN": 0.73, "PBEsol": 0.69, "RPBE": 0.55, "optB86b-vdW": 0.52}, "activation energy with equilibrium vacancies, eV": {"r²SCAN": 1.75, "PBEsol": 1.62, "RPBE": 1.41, "optB86b-vdW": 1.38}, "binding energy of the lowest pair, eV": {"r²SCAN": -0.02, "PBEsol": -0.05, "RPBE": -0.05, "optB86b-vdW": -0.06}, "activation energy at a fixed concentration of vacancies, eV": {"r²SCAN": 1.02, "PBEsol": 0.93, "RPBE": 0.87, "optB86b-vdW": 0.86}, "r²SCAN binding energy of a pair 4.89 Å apart, eV": -0.02, "the path's highest hop that moves the guest": {"in which": "the guest moves 3.19 Å", "its top over the lowest pair, eV": {"r²SCAN": 1.0, "PBEsol": 0.88, "RPBE": 0.81, "optB86b-vdW": 0.8}}, "directions": "That barrier is for travel in all three dimensions.", "agreement": "r²SCAN, PBEsol, RPBE and optB86b-vdW put the migration barrier from 0.80 to 1.00 eV, a spread of 20% of r²SCAN's value."}, "rates": {"about": "Each is log₁₀ of a rate in s⁻¹, as ν exp(−E/kT) with that functional's energy. ν is 2.9 THz, the frequency in a sine-shaped well of the limiting hop's r²SCAN height, length and mass. That leaves out the entropy and the number of equivalent hops, which can add two or more decades, and an error of 0.1 eV is 0.75 decades at 400 °C.", "one pair's passages over the highest saddle": {"100 °C": {"r²SCAN": -1.1, "PBEsol": 0.5, "RPBE": 1.5, "optB86b-vdW": 1.7}, "400 °C": {"r²SCAN": 5.0, "PBEsol": 5.8, "RPBE": 6.4, "optB86b-vdW": 6.5}, "800 °C": {"r²SCAN": 7.8, "PBEsol": 8.3, "RPBE": 8.6, "optB86b-vdW": 8.7}}, "one guest atom's, with equilibrium vacancies": {"100 °C": {"r²SCAN": -11.2, "PBEsol": -9.5, "RPBE": -6.6, "optB86b-vdW": -6.2}, "400 °C": {"r²SCAN": -0.7, "PBEsol": 0.3, "RPBE": 1.9, "optB86b-vdW": 2.1}, "800 °C": {"r²SCAN": 4.2, "PBEsol": 4.8, "RPBE": 5.8, "optB86b-vdW": 6.0}}}, "the lowest form, in r²SCAN": {"form": "The guest is on a site of Al, 0.07 Å from its centre. Empty site: Al (5.0 Å from the guest).", "guest's nearest atoms' distances, Å": {"Al": [2.7, 2.71, 2.72, 2.73, 2.73, 2.74, 2.76, 2.77, 2.78, 2.79, 2.82, 2.83]}, "guest's moment, μB": 0.0, "relaxation volume, Å³": -13.0, "atoms around the guest (x y z from it, Å)": "Al -1.91 0.02 -1.90; Al 0.04 -1.93 -1.90; Al -1.92 -1.93 0.05; Al 0.04 1.96 -1.89; Al -1.90 1.96 0.06; Al 1.98 0.02 -1.89; Al 1.98 -1.92 0.06; Al -1.91 0.02 2.00; Al 0.04 -1.93 2.00; Al 1.98 1.96 0.06; Al 0.05 1.97 2.02; Al 1.98 0.04 2.02"}, "the highest saddle, in r²SCAN": {"on a hop in which": "the guest moves 3.19 Å", "guest's nearest atoms' distances, Å": {"Al": [2.33, 2.34, 2.54, 2.54, 2.57, 2.59]}, "guest's moment, μB": 0.0, "relaxation volume, Å³": -6.5, "atoms around the guest (x y z from it, Å)": "Al -0.65 2.14 0.65; Al -0.65 -2.15 0.65; Al -2.48 -0.01 0.53; Al -0.53 -0.01 2.48; Al 1.27 1.83 -1.27; Al 1.28 -1.85 -1.28; Al -2.59 1.99 -1.42; Al 1.42 1.99 2.59"}, "path": {"about": "Energies here are r²SCAN's with the quicker settings, over form A, which is the lowest with the final ones. These hops can be repeated without end, and each round advances the guest by 1.41 Å along [1 -1 0] on average.", "forms": {"A": {"energy, eV": 0.0, "form": "The guest is on a site of Al, 0.07 Å from its centre. Empty site: Al (5.0 Å from the guest)."}, "B": {"energy, eV": 0.01, "form": "The guest is on a site of Al, 0.18 Å from its centre. Empty site: Al (3.0 Å from the guest)."}}, "hops": [{"from": "A", "to": "B", "in which": "an atom of Al moves 2.8 Å", "top, eV": 0.78}, {"from": "B", "to": "B", "in which": "the guest moves 3.19 Å", "top, eV": 1.02}, {"from": "B", "to": "A", "in which": "an atom of Al moves 2.8 Å", "top, eV": 0.78}]}, "run_times": ["r²SCAN relaxation of the perfect supercell, in our DFT code (108 atoms): 19 s on 16 vCPUs (AMD EPYC).", "r²SCAN single points at the full cutoff, on the fine mesh with a search for lower electronic states, and on the coarse mesh, in our DFT code, 7 runs (107 to 108 atoms): 20 to 28 s each on one H100.", "single points in PBEsol, RPBE, optB86b-vdW, in our DFT code, 4 runs (107 to 108 atoms): 8 to 19 s each on one H100.", "relaxations of a reference crystal or molecule in each functional, in our DFT code, 4 runs (1 atoms): 6 to 23 s each on 8 vCPUs (AMD EPYC, Intel Xeon).", "a search for forms and paths with the learned potential PET-MAD-S 1.6, which only proposes structures (107 atoms): 659 s on 8 vCPUs (AMD EPYC).", "a stretch of the search for the lowest path, which is many r²SCAN relaxations and elastic bands, in our DFT code (107 atoms): 30 s on one H100.", "a search for single sites' forms with the learned potential PET-MAD-S 1.6, which only proposes structures, 2 runs (107 to 108 atoms): 92 to 176 s each on 4 vCPUs (AMD EPYC).", "r²SCAN relaxations of one site, in our DFT code, 2 runs (107 to 108 atoms): 16 to 56 s each on 8 vCPUs (AMD EPYC, AMD EPYC 9755)."]}